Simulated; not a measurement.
{"formula": "Sc6Si2TeSe3", "space_group": "C2/m", "property": "optical response and colour of a metal", "method": {"name": "r²SCAN", "program": "dft", "known_error": "In our tests on 21 metals, its reflectance near 633 nm missed the measured one by 4 percentage points in the median, but by 19 to 28 in copper, TiN and AuAl₂, and in an earlier test by 38 in VN."}, "notes": ["The spectrum is that of independent particles, without local fields or spin–orbit coupling. The free electrons' damping isn't calculated, but taken as 0.1 eV. The transitions between bands are smeared by 0.1 eV, and their lifetimes, which would smooth peaks and dips, are left out.", "A reflectance is a flat surface's at normal incidence, and the colour is that of its mirror reflection in daylight. They and ε are means over polarisations. The film is free-standing and has that mean ε, and the sunlight is AM1.5G. The sphere is far smaller than the wavelength, and a value for a range is a mean over photon energy.", "The lowest plasmon is taken as the first energy at which ε₁ rises through zero with an ε₂ under 2, or under 5 if that zero is sharp. The strongest peak of energy loss can lie far higher. Over 8 eV ε₁ often grazes zero, so the plasmon can be many eV wide, and another zero could have counted. Its energy hasn't been tested against measurement."], "structure": {"cell": {"a": 17.109, "b": 3.904, "c": 7.916, "beta": 103.35}, "sites": [["Sc", "4i", 0.1707, 0, 0.5774], ["Sc", "4i", 0.1744, 0, 0.1096], ["Sc", "4i", 0.4901, 0, 0.7265], ["Si", "4i", 0.3318, 0, 0.662], ["Te", "2a", 0, 0, 0], ["Se", "2c", 0, 0, 0.5], ["Se", "4i", 0.3373, 0, 0.1633]], "relaxed_in": "r²SCAN", "starting_structure": "a calculated one from the Alexandria database"}, "values": {"unscreened_plasma_energy_of_free_electrons_eV": 3.36, "least_unscreened_plasma_energy_over_polarisations_eV": 2.66, "polarisation_of_plasmon_and_onset": "in the direction in which the crystal conducts best", "lowest_plasmon_eV": 17.27, "interband_onset_eV": null, "reflectance_percent": {"450 nm": 35, "550 nm": 36, "633 nm": 41, "650 nm": 41}, "permittivity_at_633_nm": {"ε1": 3.2, "ε2": 12}, "interband_ε2": {"0.5 eV": 6.2, "0.75 eV": 12, "1 eV": 10, "1.25 eV": 12, "1.5 eV": 13, "2 eV": 11, "3 eV": 8.8, "5 eV": 8.1}, "colour_CIELAB": {"L*": 67, "a*": 4, "b*": 2, "C*": 4}, "sunlight_absorbed_by_an_opaque_piece_percent": 59, "daylight_through_a_10_nm_film_percent": 41, "width_of_hyperbolic_range_eV": 0.0, "absorption_of_a_small_sphere_in_water_um2_per_um3": {"400 to 700 nm": 17, "700 to 1350 nm": 7.4}, "mean_interband_ε2_from_800_to_2500_nm": 11}, "ground_state": {"method": "r²SCAN", "program": "dft", "energy_above_hull_meV_per_atom": 33, "magnetic_order": "none"}, "notes_on_the_results": {"notes": ["The free electrons' plasma energy is 3.36 eV (3.8 along b, 3.5 along a and 2.7 perpendicular to the ab plane). The plasmon is given for light polarised in the direction in which the crystal conducts best. That polarisation's ε₁ first rises through zero at 0.95 eV, but with an ε₂ of 11 that is too damped to count as a plasmon. The lowest zero that is sharp, or has little loss, is the plasmon at 17.27 eV.", "Up to 8 eV, the mean ε₂ of the transitions between bands has a local peak of 13 at 1.7 eV. For light polarised in the direction in which the crystal conducts best, the ε₂ of the transitions between bands is already over 1 at 0.3 eV, the lowest energy that is looked at, so no onset is given. A clear window, in which it stays under 1 just above the plasmon, is looked for only where the plasmon lies under 5 eV.", "At 633 nm, depending on the polarisation, the reflectance runs from 38 to 42%, a contrast of 4 points.", "The absorption of a small sphere of it in water has no strong, clear peak between 0.5 and 5 eV, but rises to 44 μm² per μm³ by 5 eV. The sphere's plasmon needs ε₁ near −3.5 and a small ε₂.", "From 6.36 eV to 7.45 eV, ε₁ is negative for one polarisation and positive for another, and that is the widest of several such stretches. But to count as hyperbolic it has to be larger in size than ε₂ in both, and no such range is 0.05 eV wide. Within that stretch it comes nearest at 6.58 eV, where ε is −0.54 + 6.0i at 22° from a and 0.52 + 5.8i at 36° from c."]}, "run_times": {"this_property": ["r²SCAN single point with independent-particle optics (12 atoms, 270 k-points, 173 bands, k·p interpolation between the k-points): 68 s on 16 vCPUs (AMD EPYC)."]}}